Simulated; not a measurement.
{"material": "HfNi₂Si₂ on c-BN(110)", "family": "contacts to nitride semiconductors", "design": {"semiconductor": "c-BN", "face": "(110)", "contact": "HfNi2Si2"}, "name": "HfNi₂Si₂ on c-BN(110)", "semiconductor": "c-BN", "semiconductor_face": "(110)", "contact": "HfNi2Si2", "contact_structure": "relaxed from COD 1539240", "contact_space_group": "I4/mmm", "spin": "none, so any magnetic order is left out", "terminating_element": null, "segregated_element": null, "method": "Periodic cells of alternating semiconductor and contact, each with two interfaces and its own orientation of the contact, which takes the strain. The learned potential PET-MAD chose each cell's endings and arrangement. Our DFT code then relaxed all but the semiconductor's middle in r²SCAN (PAW, 480 eV). A barrier joins r²SCAN's Fermi level to the bulk's HSE06 band edges through the electrostatic potential in that middle, with spin–orbit coupling in the valence edge. It and the interface energy are means of the cell's two interfaces. The interface energy is against the bulk semiconductor and the strained contact, whose strain energy is the learned potential's, at the chemical potentials given, which are in the middle of any range that is left free, and against the pure element for any added atoms. That with no reservoir has each cell at the potentials that favour it least, of those that the two crystals allow. A relaxation has settled once its forces are under 0.12 eV/Å and the next step promises under 0.03 eV, or once they are under 0.35 eV/Å and two steps have gained under 0.03 eV.", "check_against_measurements": {"summary": "This method failed its comparison with measurements on such contacts. Against published electron barriers of 13 contacts on GaN and AlN, it was 1.16 eV off (root mean square), though studies of n-type and p-type layers differ by more than that among themselves. Within one study, the difference between two contacts was 1.00 eV off, which is worse than the 0.42 eV of predicting none. AlGaN₂, BN, most compounds and interface energies are unchecked. That comparison came before the search was made to favour stoichiometric faces, and a rerun of most of its cases was still worse than predicting none. The calculated gaps of GaN and AlN are 3.15 and 5.61 eV, against a measured 3.43 (Liu et al., MRS Proceedings) and 6.02 (Physical Review B 82, 075208, 2010). So these values are this method's, and aren't known to be a real contact's.", "properties": {}}, "notes": ["with one cell, the barrier is that of the arrangement found, and another search could give a different one", "every interface is clean and at 0 K; the search lets the outer 3 to 4 Å of each crystal mix, which for a reactive metal can take up most or all of the contact, as that may be only 11 Å thick", "the search is short and can miss the lowest arrangement, and the barriers have no image lowering or band bending", "the k-mesh is shifted to leave out the zone's centre, so states at a band's very edge aren't sampled; a negative barrier means that the Fermi level lies in the band, and its size is rough", "VASP supplied the band edges' small steps from the k-mesh to the true extrema, and the spin–orbit shift", "in choosing the cells, any more or less N than a stoichiometric face has was priced at whichever end of the semiconductor's range of chemical potentials favours it least"], "electron_barrier_eV": 2.9, "hole_barrier_eV": 2.88, "hse06_band_gap_eV": 5.78, "interface_energy_J_per_m2": 3.17, "interface_energy_with_no_reservoir_J_per_m2": 4.67, "values_are": "means over the cells", "cells_without_a_result": 0, "barrier_standard_error_eV": 0.27, "barrier_standard_error_is": "from the 0.27 eV by which such a contact's cells usually scatter", "chemical_potentials_against_the_elements_eV": {"B": -1.32, "N": -1.32, "Hf": -1.29, "Ni": -0.65, "Si": -0.65}, "cells": [{"contact_face": "(001)", "contact_strains_percent": [2.9, -2.9], "area_angstrom2": 55.4, "formula": "B96Hf16N96Ni24Si24", "electron_barrier_eV": 2.9, "hole_barrier_eV": 2.88, "interface_energy_J_per_m2": 3.17, "k_mesh": [4, 4, 1], "largest_force_eV_per_angstrom": 0.151, "relaxation_settled": true, "thickest_mixed_layer_angstrom": 0.0, "contact_atoms": 64, "contact_atoms_over_3.6_angstrom_from_the_semiconductors": 48, "structure_from_the_learned_potential": {"lattice_angstrom": [[0.0, 7.227, 0.0], [-7.665, 0.0, 0.0], [3.188, 0.004, 37.042]], "species": ["Ni", "Ni", "Ni", "Ni", "Ni", "Ni", "Ni", "Ni", "Si", "Si", "Si", "Si", "Hf", "Hf", "Hf", "Hf", "N", "N", "N", "N", "N", "N", "B", "B", "B", "B", "B", "B", "N", "N", "N", "N", "B", "B", "B", "B", "B", "B", "N", "N", "N", "N", "N", "N", "N", "N", "B", "B", "B", "B", "B", "B", "N", "B", "B", "B", "B", "N", "N", "B", "N", "B", "N", "N", "B", "N", "B", "B", "B", "N", "B", "B", "N", "N", "N", "N", "N", "N", "N", "N", "N", "N", "B", "B", "B", "B", "B", "B", "N", "N", "N", "N", "N", "N", "B", "B", "B", "B", "B", "B", "N", "N", "N", "N", "N", "N", "B", "B", "B", "B", "B", "B", "N", "N", "N", "N", "N", "N", "B", "B", "B", "B", "B", "B", "N", "N", "N", "N", "N", "N", "B", "B", "B", "B", "B", "B", "N", "N", "N", "N", "N", "N", "B", "B", "B", "B", "B", "B", "B", "B", "N", "B", "B", "N", "B", "N", "N", "N", "B", "N", "N", "N", "B", "B", "B", "N", "B", "B", "N", "N", "N", "B", "B", "B", "B", "B", "B", "B", "N", "N", "N", "N", "N", "N", "N", "N", "B", "B", "B", "B", "B", "B", "N", "N", "N", "N", "B", "B", "B", "B", "B", "B", "N", "N", "N", "N", "N", "N", "Hf", "Hf", "Hf", "Hf", "Si", "Si", "Si", "Si", "Ni", "Ni", "Ni", "Ni", "Ni", "Ni", "Ni", "Ni", "Si", "Si", "Si", "Si", "Hf", "Hf", "Hf", "Hf", "Si", "Si", "Si", "Si", "Ni", "Ni", "Ni", "Ni", "Ni", "Ni", "Ni", "Ni", "Si", "Si", "Si", "Si", "Hf", "Hf", "Hf", "Hf", "Si", "Si", "Si", "Si"], "cartesian_positions_angstrom": [[-7.014, 3.02, -13.734], [-3.197, 3.021, -13.733], [-7.015, 6.622, -13.731], [-3.196, 6.622, -13.73], [-5.104, 1.208, -13.723], [-5.104, 4.82, -13.716], [-1.271, 1.215, -13.624], [-1.272, 4.83, -13.584], [-6.993, 1.205, -12.31], [-3.215, 1.206, -12.31], [-7.007, 4.818, -12.287], [-3.201, 4.819, -12.286], [-5.106, 6.609, -11.691], [-5.106, 3.005, -11.691], [-1.275, 3.009, -11.442], [-1.275, 6.716, -11.427], [-5.107, 2.67, -9.56], [-5.107, 6.285, -9.565], [-0.034, 6.279, -9.529], [-2.519, 6.279, -9.537], [-0.031, 2.665, -9.533], [-2.513, 2.662, -9.532], [-6.411, 5.538, -9.451], [-3.803, 5.537, -9.458], [-6.413, 1.927, -9.444], [-3.798, 1.929, -9.445], [-1.272, 1.814, -9.42], [-1.278, 5.451, -9.401], [-3.829, 4.491, -8.347], [-6.392, 4.49, -8.337], [-6.391, 0.873, -8.347], [-3.819, 0.88, -8.342], [-5.108, 3.622, -8.29], [-5.102, 0.009, -8.304], [-0.012, 3.598, -8.289], [-2.546, 3.594, -8.286], [-2.537, 7.21, -8.285], [-0.009, 7.206, -8.272], [-1.28, 4.465, -8.271], [-1.273, 0.853, -8.265], [-5.104, 2.709, -7.024], [-5.108, 6.324, -7.034], [-7.66, 6.307, -7.002], [-2.563, 6.31, -7.012], [-2.564, 2.698, -7.011], [-7.657, 2.702, -7.017], [-6.386, 5.425, -6.999], [-3.831, 1.808, -7.002], [-3.834, 5.42, -7.007], [-6.384, 1.81, -7.006], [-1.276, 5.411, -6.98], [-1.276, 1.799, -6.98], [-3.838, 0.896, -5.751], [-5.111, 3.61, -5.735], [-5.103, -0.01, -5.737], [0.002, -0.006, -5.726], [-2.557, -0.005, -5.726], [-6.384, 4.509, -5.75], [-6.379, 0.888, -5.751], [-2.555, 3.605, -5.732], [-3.834, 4.506, -5.757], [0.0, 3.609, -5.731], [-1.282, 4.505, -5.73], [-1.276, 0.886, -5.729], [-3.829, 1.807, -4.456], [-5.109, 2.708, -4.474], [-6.386, 5.42, -4.455], [-6.384, 1.805, -4.457], [-3.836, 5.415, -4.459], [-7.664, 6.323, -4.468], [-1.277, 5.419, -4.449], [-1.28, 1.807, -4.454], [-5.111, 6.323, -4.476], [-2.559, 6.318, -4.469], [-2.557, 2.714, -4.47], [-7.662, 2.708, -4.469], [-1.278, 4.517, -3.194], [-1.278, 0.903, -3.194], [-6.387, 4.517, -3.194], [-6.387, 0.903, -3.194], [-3.832, 4.517, -3.194], [-3.832, 0.903, -3.194], [0.0, 0.0, -3.194], [0.0, 3.613, -3.194], [-5.11, 0.0, -3.194], [-5.11, 3.613, -3.194], [-2.555, 0.0, -3.194], [-2.555, 3.613, -3.194], [0.0, 6.323, -1.916], [0.0, 2.71, -1.916], [-5.11, 6.323, -1.916], [-5.11, 2.71, -1.916], [-2.555, 6.323, -1.916], [-2.555, 2.71, -1.916], [-6.387, 1.807, -1.916], [-6.387, 5.42, -1.916], [-3.832, 1.807, -1.916], [-3.832, 5.42, -1.916], [-1.278, 1.807, -1.916], [-1.278, 5.42, -1.916], [-6.387, 0.903, -0.639], [-6.387, 4.517, -0.639], [-3.832, 0.903, -0.639], [-3.832, 4.517, -0.639], [-1.278, 0.903, -0.639], [-1.278, 4.517, -0.639], [-5.11, 3.613, -0.639], [-5.11, 7.227, -0.639], [-2.555, 3.613, -0.639], [-2.555, 7.227, -0.639], [0.0, 3.613, -0.639], [0.0, 7.227, -0.639], [-5.11, 2.71, 0.639], [-5.11, 6.323, 0.639], [-2.555, 2.71, 0.639], [-2.555, 6.323, 0.639], [-7.665, 2.71, 0.639], [-7.665, 6.323, 0.639], [-3.832, 5.42, 0.639], [-3.832, 1.807, 0.639], [-1.278, 5.42, 0.639], [-1.278, 1.807, 0.639], [-6.387, 5.42, 0.639], [-6.387, 1.807, 0.639], [-3.832, 4.517, 1.916], [-3.832, 0.903, 1.916], [-1.278, 4.517, 1.916], [-1.278, 0.903, 1.916], [-6.387, 4.517, 1.916], [-6.387, 0.903, 1.916], [-2.555, 0.0, 1.916], [-2.555, 3.613, 1.916], [0.0, 0.0, 1.916], [0.0, 3.613, 1.916], [-5.11, 0.0, 1.916], [-5.11, 3.613, 1.916], [-2.555, 6.323, 3.194], [-2.555, 2.71, 3.194], [0.0, 6.323, 3.194], [0.0, 2.71, 3.194], [-5.11, 6.323, 3.194], [-5.11, 2.71, 3.194], [-1.278, 1.807, 3.194], [-1.278, 5.42, 3.194], [-6.387, 1.807, 3.194], [-6.387, 5.42, 3.194], [-3.832, 1.807, 3.194], [-3.832, 5.42, 3.194], [-7.665, 0.0, 4.457], [-7.659, 3.617, 4.453], [-6.383, 0.9, 4.465], [-5.106, -0.002, 4.46], [-2.552, 3.613, 4.463], [-1.276, 4.516, 4.463], [-5.112, 3.613, 4.462], [-1.281, 0.906, 4.468], [-3.833, 4.514, 4.472], [-6.384, 4.523, 4.468], [-2.555, 0.001, 4.458], [-3.833, 0.904, 4.471], [-7.668, 6.305, 5.734], [-7.661, 2.697, 5.73], [-6.386, 1.795, 5.726], [-1.273, 1.797, 5.734], [-1.281, 5.408, 5.726], [-5.104, 6.304, 5.748], [-6.387, 5.409, 5.736], [-3.83, 5.407, 5.738], [-5.107, 2.693, 5.753], [-2.554, 2.694, 5.753], [-2.56, 6.311, 5.749], [-3.829, 1.797, 5.736], [0.0, -0.011, 6.987], [-7.665, 3.603, 6.986], [-5.109, 3.612, 7.002], [-5.113, -0.0, 6.998], [-2.555, -0.004, 7.004], [-2.559, 3.613, 7.003], [-1.286, 0.888, 7.015], [-6.382, 4.5, 7.017], [-6.384, 0.892, 7.009], [-1.286, 4.504, 7.012], [-3.836, 4.513, 7.03], [-3.833, 0.899, 7.031], [-0.003, 6.273, 8.272], [-7.665, 2.66, 8.27], [-6.409, 5.401, 8.286], [-1.262, 1.79, 8.287], [-1.267, 5.404, 8.287], [-6.4, 1.792, 8.28], [-3.836, 1.812, 8.299], [-3.833, 5.427, 8.296], [-5.115, 2.683, 8.34], [-5.123, 6.292, 8.34], [-2.552, 6.295, 8.344], [-2.551, 2.679, 8.344], [-0.002, 0.023, 9.413], [-0.004, 3.635, 9.413], [-5.137, 3.728, 9.448], [-2.531, 0.115, 9.45], [-2.523, 3.732, 9.448], [-5.141, 0.12, 9.444], [-1.248, 0.857, 9.533], [-6.424, 0.862, 9.53], [-6.421, 4.468, 9.532], [-1.243, 4.475, 9.535], [-3.834, 0.864, 9.563], [-3.831, 4.476, 9.561], [-0.002, 1.254, 11.442], [-0.001, 4.869, 11.442], [-3.832, 1.202, 11.69], [-3.832, 4.815, 11.689], [-1.935, 3.019, 12.298], [-1.935, 6.633, 12.298], [-5.726, 3.017, 12.299], [-5.726, 6.631, 12.3], [-7.663, 3.028, 13.605], [-7.663, 6.642, 13.606], [-3.829, 3.021, 13.72], [-3.829, 6.634, 13.72], [-1.922, 1.214, 13.731], [-1.921, 4.827, 13.731], [-5.74, 1.212, 13.73], [-5.74, 4.826, 13.73], [-3.832, 1.215, 14.996], [-7.662, 1.219, 14.952], [-3.832, 4.828, 14.995], [-7.662, 4.832, 14.952], [-5.753, 6.634, 16.099], [-1.91, 6.634, 16.098], [-5.753, 3.021, 16.099], [-1.91, 3.021, 16.098], [-3.835, 1.212, 17.274], [0.003, 1.212, 17.25], [-3.834, 4.825, 17.274], [0.002, 4.825, 17.25], [-5.753, 1.214, 18.475], [-1.911, 1.214, 18.462], [-5.753, 4.827, 18.472], [-1.911, 4.828, 18.463], [-3.837, 6.633, 18.582], [-7.66, 6.633, 18.571], [-3.837, 3.019, 18.581], [-7.659, 3.019, 18.571], [-5.751, 6.631, 19.795], [-1.914, 6.635, 19.771], [-5.75, 3.022, 19.795], [-1.914, 3.019, 19.77], [-7.665, 4.827, 20.941], [-3.834, 4.827, 20.943], [-7.658, 1.213, 20.945], [-3.842, 1.213, 20.947], [-5.751, 6.625, 22.092], [-1.917, 6.63, 22.048], [-5.751, 3.033, 22.092], [-1.917, 3.02, 22.047]]}, "structure_relaxed_in_r2scan": {"lattice_angstrom": [[0.0, 7.227, 0.0], [-7.665, 0.0, 0.0], [3.247, -0.014, 37.035]], "species": ["Ni", "Ni", "Ni", "Ni", "Ni", "Ni", "Ni", "Ni", "Si", "Si", "Si", "Si", "Hf", "Hf", "Hf", "Hf", "N", "N", "N", "N", "N", "N", "B", "B", "B", "B", "B", "B", "N", "N", "N", "N", "B", "B", "B", "B", "B", "B", "N", "N", "N", "N", "N", "N", "N", "N", "B", "B", "B", "B", "B", "B", "N", "B", "B", "B", "B", "N", "N", "B", "N", "B", "N", "N", "B", "N", "B", "B", "B", "N", "B", "B", "N", "N", "N", "N", "N", "N", "N", "N", "N", "N", "B", "B", "B", "B", "B", "B", "N", "N", "N", "N", "N", "N", "B", "B", "B", "B", "B", "B", "N", "N", "N", "N", "N", "N", "B", "B", "B", "B", "B", "B", "N", "N", "N", "N", "N", "N", "B", "B", "B", "B", "B", "B", "N", "N", "N", "N", "N", "N", "B", "B", "B", "B", "B", "B", "N", "N", "N", "N", "N", "N", "B", "B", "B", "B", "B", "B", "B", "B", "N", "B", "B", "N", "B", "N", "N", "N", "B", "N", "N", "N", "B", "B", "B", "N", "B", "B", "N", "N", "N", "B", "B", "B", "B", "B", "B", "B", "N", "N", "N", "N", "N", "N", "N", "N", "B", "B", "B", "B", "B", "B", "N", "N", "N", "N", "B", "B", "B", "B", "B", "B", "N", "N", "N", "N", "N", "N", "Hf", "Hf", "Hf", "Hf", "Si", "Si", "Si", "Si", "Ni", "Ni", "Ni", "Ni", "Ni", "Ni", "Ni", "Ni", "Si", "Si", "Si", "Si", "Hf", "Hf", "Hf", "Hf", "Si", "Si", "Si", "Si", "Ni", "Ni", "Ni", "Ni", "Ni", "Ni", "Ni", "Ni", "Si", "Si", "Si", "Si", "Hf", "Hf", "Hf", "Hf", "Si", "Si", "Si", "Si"], "cartesian_positions_angstrom": [[-7.059, 3.123, -13.697], [-3.21, 3.122, -13.687], [-7.06, 6.731, -13.696], [-3.21, 6.73, -13.686], [-5.129, 1.321, -13.717], [-5.129, 4.934, -13.711], [-1.307, 1.318, -13.661], [-1.307, 4.931, -13.659], [-7.034, 1.312, -12.284], [-3.235, 1.311, -12.268], [-7.038, 4.925, -12.274], [-3.232, 4.924, -12.26], [-5.136, 6.725, -11.649], [-5.137, 3.112, -11.648], [-1.291, 3.15, -11.446], [-1.291, 6.777, -11.443], [-5.114, 2.705, -9.534], [-5.112, 6.32, -9.535], [-0.03, 6.296, -9.536], [-2.528, 6.297, -9.534], [-0.032, 2.682, -9.536], [-2.53, 2.682, -9.537], [-6.413, 5.548, -9.476], [-3.811, 5.548, -9.48], [-6.415, 1.935, -9.471], [-3.812, 1.936, -9.478], [-1.281, 1.812, -9.485], [-1.28, 5.43, -9.478], [-3.83, 4.518, -8.339], [-6.393, 4.519, -8.338], [-6.395, 0.902, -8.336], [-3.833, 0.906, -8.338], [-5.112, 3.65, -8.313], [-5.112, 0.035, -8.313], [-0.012, 3.61, -8.316], [-2.548, 3.608, -8.318], [-2.548, 7.226, -8.316], [-0.015, 7.222, -8.315], [-1.281, 4.482, -8.285], [-1.28, 0.872, -8.285], [-5.111, 2.722, -7.025], [-5.111, 6.335, -7.025], [-7.665, 6.323, -7.014], [-2.559, 6.325, -7.015], [-2.56, 2.711, -7.014], [-7.664, 2.71, -7.014], [-6.392, 5.433, -7.021], [-3.833, 1.819, -7.022], [-3.832, 5.432, -7.023], [-6.39, 1.818, -7.02], [-1.28, 5.418, -7.013], [-1.28, 1.806, -7.013], [-3.833, 0.904, -5.754], [-5.112, 3.617, -5.748], [-5.11, 0.003, -5.748], [-0.004, -0.004, -5.744], [-2.555, -0.002, -5.744], [-6.389, 4.519, -5.752], [-6.39, 0.901, -5.752], [-2.558, 3.612, -5.744], [-3.835, 4.519, -5.752], [-0.002, 3.612, -5.744], [-1.28, 4.514, -5.742], [-1.278, 0.902, -5.741], [-3.832, 1.807, -4.472], [-5.11, 2.711, -4.471], [-6.388, 5.422, -4.47], [-6.388, 1.808, -4.471], [-3.832, 5.422, -4.47], [-7.666, 6.322, -4.466], [-1.279, 5.42, -4.468], [-1.278, 1.808, -4.467], [-5.11, 6.324, -4.471], [-2.556, 6.324, -4.467], [-2.556, 2.712, -4.467], [-7.664, 2.711, -4.467], [-1.278, 4.517, -3.194], [-1.278, 0.903, -3.194], [-6.387, 4.517, -3.194], [-6.387, 0.903, -3.194], [-3.832, 4.517, -3.194], [-3.832, 0.903, -3.194], [0.0, 0.0, -3.194], [0.0, 3.613, -3.194], [-5.11, 0.0, -3.194], [-5.11, 3.613, -3.194], [-2.555, 0.0, -3.194], [-2.555, 3.613, -3.194], [0.0, 6.323, -1.916], [0.0, 2.71, -1.916], [-5.11, 6.323, -1.916], [-5.11, 2.71, -1.916], [-2.555, 6.323, -1.916], [-2.555, 2.71, -1.916], [-6.387, 1.807, -1.916], [-6.387, 5.42, -1.916], [-3.832, 1.807, -1.916], [-3.832, 5.42, -1.916], [-1.278, 1.807, -1.916], [-1.278, 5.42, -1.916], [-6.387, 0.903, -0.639], [-6.387, 4.517, -0.639], [-3.832, 0.903, -0.639], [-3.832, 4.517, -0.639], [-1.278, 0.903, -0.639], [-1.278, 4.517, -0.639], [-5.11, 3.613, -0.639], [-5.11, 7.227, -0.639], [-2.555, 3.613, -0.639], [-2.555, 7.227, -0.639], [0.0, 3.613, -0.639], [0.0, 7.227, -0.639], [-5.11, 2.71, 0.639], [-5.11, 6.323, 0.639], [-2.555, 2.71, 0.639], [-2.555, 6.323, 0.639], [-7.665, 2.71, 0.639], [-7.665, 6.323, 0.639], [-3.832, 5.42, 0.639], [-3.832, 1.807, 0.639], [-1.278, 5.42, 0.639], [-1.278, 1.807, 0.639], [-6.387, 5.42, 0.639], [-6.387, 1.807, 0.639], [-3.832, 4.517, 1.916], [-3.832, 0.903, 1.916], [-1.278, 4.517, 1.916], [-1.278, 0.903, 1.916], [-6.387, 4.517, 1.916], [-6.387, 0.903, 1.916], [-2.555, 0.0, 1.916], [-2.555, 3.613, 1.916], [0.0, 0.0, 1.916], [0.0, 3.613, 1.916], [-5.11, 0.0, 1.916], [-5.11, 3.613, 1.916], [-2.555, 6.323, 3.194], [-2.555, 2.71, 3.194], [0.0, 6.323, 3.194], [0.0, 2.71, 3.194], [-5.11, 6.323, 3.194], [-5.11, 2.71, 3.194], [-1.278, 1.807, 3.194], [-1.278, 5.42, 3.194], [-6.387, 1.807, 3.194], [-6.387, 5.42, 3.194], [-3.832, 1.807, 3.194], [-3.832, 5.42, 3.194], [-7.665, -0.0, 4.468], [-7.665, 3.615, 4.467], [-6.389, 0.906, 4.469], [-5.114, 0.001, 4.471], [-2.554, 3.613, 4.472], [-1.279, 4.518, 4.467], [-5.109, 3.614, 4.472], [-1.277, 0.903, 4.466], [-3.831, 4.518, 4.471], [-6.385, 4.516, 4.465], [-2.554, 0.001, 4.472], [-3.834, 0.902, 4.468], [-7.664, 6.322, 5.743], [-7.666, 2.709, 5.74], [-6.388, 1.805, 5.748], [-1.275, 1.802, 5.744], [-1.276, 5.417, 5.746], [-5.112, 6.321, 5.751], [-6.39, 5.415, 5.743], [-3.834, 5.421, 5.75], [-5.108, 2.708, 5.753], [-2.553, 2.707, 5.753], [-2.556, 6.321, 5.752], [-3.831, 1.806, 5.747], [0.002, -0.003, 7.016], [-7.666, 3.609, 7.015], [-5.113, 3.623, 7.022], [-5.112, 0.008, 7.022], [-2.552, 0.008, 7.02], [-2.552, 3.62, 7.022], [-1.279, 0.9, 7.013], [-6.386, 4.514, 7.012], [-6.383, 0.902, 7.016], [-1.281, 4.514, 7.015], [-3.831, 4.523, 7.026], [-3.832, 0.91, 7.024], [0.003, 6.285, 8.285], [-7.666, 2.673, 8.285], [-6.396, 5.41, 8.317], [-1.266, 1.797, 8.317], [-1.266, 5.413, 8.318], [-6.398, 1.8, 8.319], [-3.832, 1.835, 8.314], [-3.832, 5.45, 8.313], [-5.112, 2.706, 8.336], [-5.114, 6.319, 8.338], [-2.551, 6.32, 8.336], [-2.551, 2.703, 8.337], [-0.0, 0.001, 9.482], [-0.001, 3.615, 9.482], [-5.134, 3.735, 9.478], [-2.531, 0.121, 9.474], [-2.53, 3.734, 9.473], [-5.134, 0.121, 9.479], [-1.25, 0.869, 9.536], [-6.416, 0.868, 9.534], [-6.417, 4.482, 9.535], [-1.249, 4.483, 9.536], [-3.832, 0.891, 9.535], [-3.832, 4.504, 9.534], [0.007, 1.342, 11.445], [0.007, 4.956, 11.446], [-3.814, 1.297, 11.649], [-3.814, 4.91, 11.649], [-1.914, 3.11, 12.278], [-1.914, 6.724, 12.278], [-5.717, 3.109, 12.264], [-5.716, 6.722, 12.264], [-7.643, 3.114, 13.66], [-7.643, 6.727, 13.661], [-3.821, 3.117, 13.714], [-3.821, 6.73, 13.715], [-1.891, 1.306, 13.697], [-1.891, 4.919, 13.696], [-5.741, 1.304, 13.687], [-5.741, 4.917, 13.687], [-3.816, 1.309, 14.96], [-7.649, 1.308, 14.943], [-3.816, 4.922, 14.96], [-7.649, 4.92, 14.944], [-5.714, 6.727, 16.093], [-1.916, 6.727, 16.11], [-5.714, 3.114, 16.094], [-1.916, 3.114, 16.11], [-3.815, 1.308, 17.256], [0.025, 1.308, 17.241], [-3.815, 4.921, 17.256], [0.025, 4.921, 17.241], [-5.733, 1.306, 18.475], [-1.889, 1.307, 18.47], [-5.733, 4.92, 18.476], [-1.889, 4.921, 18.471], [-3.816, 6.728, 18.566], [-7.636, 6.727, 18.56], [-3.816, 3.115, 18.565], [-7.636, 3.114, 18.56], [-5.73, 6.727, 19.795], [-1.89, 6.727, 19.78], [-5.73, 3.113, 19.795], [-1.89, 3.113, 19.779], [-7.656, 4.918, 20.94], [-3.788, 4.918, 20.924], [-7.655, 1.305, 20.944], [-3.788, 1.305, 20.928], [-5.72, 6.722, 22.092], [-1.887, 6.724, 22.076], [-5.72, 3.111, 22.092], [-1.887, 3.113, 22.076]]}}], "notes_on_the_results": {"notes": ["the search could add or remove atoms at the chemical potentials given, as if from a reservoir, and the interface energy includes what that gained; had the two crystals been their only source, with pure elements left over, the same cells would give 4.67 J/m², or less if those elements reacted in turn"]}, "run_times": ["structure search with the learned potential PET-MAD, 7 runs (239 to 256 atoms): 881 to 1,227 s each on 16 vCPUs (AMD EPYC, Intel Xeon).", "r²SCAN relaxation in our DFT code (256 atoms): 765 s on 16 vCPUs (Intel Xeon).", "r²SCAN single point in our DFT code (256 atoms): 3,854 s on 16 vCPUs (Intel Xeon)."]}